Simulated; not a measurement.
{"formula": "TaMnFeCo", "space_group": "F-43m", "property": "magnetic ground state among collinear orders", "method": {"name": "r²SCAN", "program": "dft", "known_error": "On metals of V to Ni other than oxides and halides in our tests, it told rightly whether a magnet has a net moment or is an antiferromagnet in 82 of 96, made strong magnets' net moments 14% too large on average, and gave moments to 13 of 22 that have no magnetic order. Its competing phases and elements may have used any of our builds. Put on one zero, their energies agreed within 0.13 meV per atom in nine of ten, but about one magnetic run in fifty ended in another state."}, "notes": ["The moments are spins alone, and a site's is that within a sphere whose radius is about 0.4 of its atom's shortest bond.", "The values with spin–orbit coupling rest on a further run, with no atom moved and the spins started along c. All the others leave it out.", "The polarisation is averaged over about 0.1 eV.", "Moments that are too large can reverse the polarisation's sign, as they do in iron.", "r²SCAN puts the magnetic metals Cr, Fe and Co too low in energy beside many of their compounds, so one that has been made can seem unstable, most of all where that element is among its competing phases.", "In our tests r²SCAN made most magnetic metals' net moments too large, a few by over half. A weak moment can be several times too large, and even a large one may not be real."], "caution": "Some of these results are doubtful; see the notes after them.", "structure": {"cell": {"a": 5.915}, "sites": [["Ta", "4a", 0, 0, 0], ["Mn", "4b", 0.5, 0.5, 0.5], ["Fe", "4c", 0.25, 0.25, 0.25], ["Co", "4d", 0.75, 0.75, 0.75]], "relaxed_in": "r²SCAN", "starting_structure": "a calculated one from the Alexandria database"}, "values": {"magnetic_order": "ferromagnetic", "kind_of_order_is_decided_in_this_method": true, "net_moment_μB_per_formula_unit": 5.06, "magnetisation_T": 1.14, "site_moments_μB": {"Ta": -0.35, "Mn": 3.3, "Fe": 1.37, "Co": 1.21}, "spin_polarisation_at_fermi_level_percent": 76, "with_spin_orbit": {"sizes_of_spin_moments_μB": {"Ta": 0.34, "Mn": 3.31, "Fe": 1.38, "Co": 1.21}, "net_spin_moment_μB_per_formula_unit": 5.1}, "without_it_on_the_same_k_points": {"sizes_of_spin_moments_μB": {"Ta": 0.35, "Mn": 3.3, "Fe": 1.36, "Co": 1.21}, "net_spin_moment_μB_per_formula_unit": 5.06}, "list_of_orders": [{"order": "parallel spins", "energy_meV_per_magnetic_atom": 0}, {"order": "spins opposed in 1/4 of the Fe–Mn pairs at 2.56 Å and 1/3 of the Co–Fe pairs at 2.96 Å", "energy_meV_per_magnetic_atom": 68}, {"order": "spins opposed in 1/4 of the Fe–Mn pairs at 2.56 Å and half of the Co–Fe pairs at 2.96 Å", "energy_meV_per_magnetic_atom": 87}]}, "ground_state": {"method": "r²SCAN", "program": "dft", "energy_above_hull_meV_per_atom": 72}, "notes_on_the_results": {"notes": ["By their coarse meshes of k-points, the list's energies can be several meV off.", "The opposed moments on Ta are too small to count in the order's name, and over 0.5 μB they would make it ferrimagnetic.", "This is the lowest state found from 17 collinear starts. The list's distances and energies, per Mn or Fe or Co atom, are from rougher runs with fewer k-points, on the structure relaxed from parallel spins. With the two compared states relaxed and with the full k-points, the best other state of short period (spins opposed in 1/4 of the Fe–Mn pairs at 2.56 Å and half of Co–Fe at 2.96 Å) lies 76 meV per Mn or Fe or Co atom higher. An order that turns over less often, as with two layers up and two down, or unevenly, as with one spin in four, lies closer to parallel spins, at +47 meV per Mn or Fe or Co atom with the full k-points, but isn't counted as the best other state. The list leaves out further states, from +132 up."]}}